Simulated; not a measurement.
{"formula": "LaAu10Al2", "space_group": "Fmmm", "property": "orbital make-up of the electronic states", "method": {"name": "r²SCAN, with Löwdin's projections of the states", "program": "our DFT code", "known_error": "In our tests on 61 crystals, our DFT code and VASP agreed within 0.05 eV on a centre and 1 point on a share nine times in ten, but another choice of orbitals often changes a share by 10 to 60% of itself, and typically moves a centre by 0.1 eV, or by 0.3 for an early metal's d and 0.7 for a metal's p."}, "notes": ["Our DFT code projects the states on free atoms' orbitals, made orthogonal by Löwdin's method, and our own script averages over energy, so counts and shares are approximate.", "A shell's centre is the mean energy of the middle 80% of its filled states, over all its element's atoms, and its marks are the means around their 10% and 90% points. Its count includes its share of the bonds, so a formally empty shell has one too.", "Energies are from the Fermi level, and states are counted down to −12 eV, or −17 for La 5d and Al 3p. A shell may have gaps between its marks, so its centre is a mean and needn't be a level. Weight in a distant band can pull a mark far out, and the centre too.", "Densities of states are of both spins, and are converged to about 5%, except beside narrow peaks and in dips. Those at the Fermi level are averaged over about 0.1 eV, so beside a steep edge they take in its tail.", "The d shell of La is wide enough to take in part of the neighbours' states, so its weight in the filled states and at the Fermi level can be too high.", "The f shell of La is empty in the free atom, so its count is mixed in from other states, and its weight in the filled states and at the Fermi level depends much on the projection.", "These states are calculated without spin–orbit coupling, which would split Au 5d."], "caution": "Some of these results are doubtful; see the notes after them.", "values": {"filled_shells": {"La 5d": {"electrons_per_atom": 2.0, "centre_eV": -3.63, "lower_mark_eV": -6.9, "upper_mark_eV": -0.5}, "La 4f": {"electrons_per_atom": 0.2, "centre_eV": -2.71, "lower_mark_eV": -5.9, "upper_mark_eV": -0.3}, "Au 5d": {"electrons_per_atom": 9.7, "centre_eV": -4.85, "lower_mark_eV": -6.6, "upper_mark_eV": -3.0}, "Al 3p": {"electrons_per_atom": 2.5, "centre_eV": -4.76, "lower_mark_eV": -8.3, "upper_mark_eV": -1.0}}, "states_at_the_fermi_level_per_eV_per_atom": 0.35, "mean_states_per_eV_per_atom_in_ranges_from_the_fermi_level": {"−1.5 to 0 eV": 0.28, "−0.3 to 0 eV": 0.31, "0 to 0.3 eV": 0.4, "0 to 1.5 eV": 0.43}, "shares_at_the_fermi_level_percent": {"Au 5d": 18, "La 5d": 16, "Al 3p": 14, "La 4f": 2, "the rest": 49}, "states_at_the_fermi_level_per_eV_per_atom_of_its_element": {"La 5d": 0.75, "La 4f": 0.092, "Au 5d": 0.085, "Al 3p": 0.32}}, "structure": {"cell": {"a": 5.545, "b": 12.485, "c": 14.22}, "sites": [["La", "4a", 0, 0, 0], ["Au", "8e", 0.25, 0.25, 0], ["Au", "16m", 0, 0.1117, 0.378], ["Au", "16m", 0, 0.158, 0.1698], ["Al", "8d", 0.25, 0, 0.25]], "relaxed_in": "r²SCAN", "starting_structure": "a calculated one from the Alexandria database"}, "ground_state": {"method": "r²SCAN", "program": "our DFT code", "energy_above_hull_meV_per_atom": 15, "magnetic_order": "none"}, "notes_on_the_results": {"notes": ["Within 1.5 eV of the Fermi level the density of states, per eV and atom and averaged over about 0.1 eV, is highest (0.81) at the upper end of that range. Within 1.5 eV of the Fermi level it is lowest (0.20) at −0.60 eV.", "The rest of the states lies in shells that aren't named, such as most elements' outer s, or in no orbital, as between the atoms. At the Fermi level it is so large that the named shells are a poor description. Most metals' empty p shells aren't projected on, so their neighbours' counts and shares take in part of that weight."]}, "run_times": {"this_property": ["Our DFT code, r²SCAN single point with density of states (13 atoms, 8×8×8 k-mesh, 14×14×14 k-mesh for the density of states): 77 s on 16 vCPUs (AMD EPYC)."]}}